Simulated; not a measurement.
{"formula": "SrSe", "space_group": "Fm-3m", "property": "the gap in a hybrid made for molecules, with unscreened exchange at long range", "method": {"name": "a long-range corrected hybrid, starting from the crystal as relaxed in r²SCAN+rVV10", "program": "dft", "settings": {"hybrid": "CAM-B3LYP"}, "run_in": "CAM-B3LYP", "as_run": ["The DFT code calculated the crystal as relaxed in r²SCAN+rVV10, with no atom moved, in CAM-B3LYP, which has 19% exact exchange at short range and 65% at long range, with parameters fitted to molecules."], "in_general": "CAM-B3LYP (Yanai et al., 2004) and LC-ωPBE (Vydrov and Scuseria, 2006) lack a crystal's screening. Spin–orbit coupling and zero-point motion are left out. Allowing for those, in our tests CAM-B3LYP's gaps were 1 to 3 eV too wide in semiconductors and main-group oxides, and LC-ωPBE's 4 to 5, reaching 5 and 7 with partly filled d shells. CAM-B3LYP was within about 1 eV in alkali halides and alkaline-earth fluorides. The DFT code gives the levels and the moments. Our own scripts find the band edges, taking levels between the k-mesh's points from a like hybrid of shorter range."}, "notes": ["The DFT code calculated the crystal as relaxed in r²SCAN+rVV10, with no atom moved, in CAM-B3LYP, which has 19% exact exchange at short range and 65% at long range, with parameters fitted to molecules."], "structure": {"cell": {"a": 6.242}, "sites": [["Sr", "4a", 0, 0, 0], ["Se", "4b", 0.5, 0.5, 0.5]], "relaxed_in": "r²SCAN+rVV10", "starting_structure": "a measured one from the Crystallography Open Database"}, "values": {"band_gap_by_CAM-B3LYP_in_eV": 5.86}, "notes_on_the_results": {"notes": ["Band gap (CAM-B3LYP): 5.86 eV, indirect, from Γ to X. The least direct gap is 6.60 eV, at X. r²SCAN+rVV10's own gap is 2.59 eV, and its least direct gap is 3.18 eV."]}, "run_times": {"this_calculation": ["CAM-B3LYP single point (2 atoms, 5×5×5 k-mesh): 3 s on 16 vCPUs (Intel Xeon).", "The DFT code, double-range-separated hybrid single point with band energies (2 atoms, 5×5×5 k-mesh, bands at 1 k-point): 4 s on 16 vCPUs (Intel Xeon).", "Together these used 1.9 vCPU-minutes."]}}